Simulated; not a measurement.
{"formula": "MgZn3O4", "space_group": "Cm", "property": "lattice thermal conductivity", "of": {"temperature_K": 300}, "method": {"name": "the phonons' Boltzmann equation with three-phonon, four-phonon and isotope scattering, and wave-like tunnelling between branches, on forces from r²SCAN", "program": "The DFT code, phono3py 4.13 and FourPhonon 1.3, with our own scripts for the force constants", "known_error": "In our test of r²SCAN near 300 K on 44 crystals that are bonded in three dimensions, it lay typically 13% above single crystals' measured values and 50% above polycrystals', and one in ten was off by a factor of 2."}, "notes": ["Mg and Zn are ordered here on sites with like surroundings, over which a real sample may mix them at random. The conductivity is the ordered model's. Scattering by disorder is left out, so the disordered alloy's may be several times lower, above all where it mixes unlike masses.", "The conductivity is a mean over directions, for the perfect lattice as it is at 0 K, whether or not that survives to this temperature.", "The force constants were fitted to the forces in 178 randomly displaced supercells, with Born charges found by perturbation theory with r²SCAN.", "The strongest bonds set the cubic forces' share, which says little of a loosely held atom.", "The carriers' medians are weighted by the heat that each mode carries, and that of the free path needn't be the product of the other two. These medians follow whichever modes still carry the heat, so more scattering can raise them.", "Branches are counted from the lowest at each wavevector.", "The phonons' mesh has 1,350 wavevectors, and a listed mode's share of the heat is that of all its equivalent wavevectors together. The modes nearest Γ also stand for the longer waves that the mesh misses, so their shares, and those of the lowest frequencies, depend on the mesh.", "Tunnelling between branches is in the conductivity, and is left out of the shares of the heat and of the medians.", "The grains' walls are taken to scatter every phonon. The values by axis within one grain have the bulk crystal's tunnelling.", "An element's sites are numbered in the order in which the structure lists them.", "Wavevectors q are in the reciprocal axes of the conventional cell.", "The remaining notes are on the crystal's structure and ground state.", "The gap of an oxide of Zn, Cd, In or tetravalent Sn in r²SCAN is often half the real one."], "values": {"conductivity_W_per_m_K": 28, "conductivity_by_axis_W_per_m_K": {"a": 27, "b": 32, "c": 26}, "isotopically_pure_conductivity_W_per_m_K": 31, "conductivity_in_100_nm_grains_W_per_m_K": 14, "conductivity_by_axis_within_one_100_nm_grain_W_per_m_K": {"a": 12, "b": 17, "c": 12}, "frequency_below_which_heat_is_carried_in_100_nm_grains_cm-1": {"50%": 99, "90%": 210}, "percent_of_heat_by_the_lowest_three_branches_in_100_nm_grains": 60, "lattice_thermal_diffusivity_mm2_per_s": 10, "isochoric_heat_capacity_MJ_per_m3_K": 2.74, "heat_carriers": {"median_free_path_nm": 120, "median_speed_km_per_s": 2.8, "median_lifetime_ps": 39, "percent_of_heat_capacity_that_carries_half_the_heat": 1.5}, "frequency_below_which_heat_is_carried_cm-1": {"50%": 72, "90%": 157}, "percent_of_heat_by_frequency_cm-1": {"0 to 50": 30, "50 to 75": 22, "75 to 100": 20, "100 to 125": 10, "125 to 150": 7, "150 to 175": 4, "175 to 200": 2, "200 to 225": 2, "over 225": 4}, "percent_of_heat_by_branch": {"1": 25, "2": 28, "3": 24, "4": 4, "5": 3, "6": 4, "7 to 24": 12}, "modes_that_carry_the_most_heat": [{"branch": 3, "at": "q = (0, 1/15, 0)", "equivalent_wavevectors": 2, "frequency_cm-1": 44, "speed_km_per_s": 6.2, "lifetime_ps": 140, "percent_of_heat": 2.4}, {"branch": 3, "at": "q = (1/45, 0, −1/9)", "equivalent_wavevectors": 2, "frequency_cm-1": 46, "speed_km_per_s": 6.3, "lifetime_ps": 140, "percent_of_heat": 2.4}, {"branch": 3, "at": "q = (2/9, 0, −1/9)", "equivalent_wavevectors": 2, "frequency_cm-1": 48, "speed_km_per_s": 6.2, "lifetime_ps": 120, "percent_of_heat": 2.0}, {"branch": 3, "at": "q = (1/5, 1/15, 0)", "equivalent_wavevectors": 4, "frequency_cm-1": 58, "speed_km_per_s": 6.0, "lifetime_ps": 68, "percent_of_heat": 1.7}, {"branch": 3, "at": "q = (1/5, 0, 0)", "equivalent_wavevectors": 2, "frequency_cm-1": 45, "speed_km_per_s": 6.8, "lifetime_ps": 96, "percent_of_heat": 1.7}, {"branch": 3, "at": "q = (1/45, 1/15, −1/9)", "equivalent_wavevectors": 4, "frequency_cm-1": 63, "speed_km_per_s": 6.0, "lifetime_ps": 62, "percent_of_heat": 1.7}, {"branch": 3, "at": "q = (2/9, 1/15, −1/9)", "equivalent_wavevectors": 4, "frequency_cm-1": 64, "speed_km_per_s": 6.1, "lifetime_ps": 60, "percent_of_heat": 1.6}, {"branch": 2, "at": "q = (1/5, 1/15, 0)", "equivalent_wavevectors": 4, "frequency_cm-1": 31, "speed_km_per_s": 3.8, "lifetime_ps": 120, "percent_of_heat": 1.2}], "heat_capacity_weighted_anharmonic_linewidth_percent_of_frequency": 0.92, "cubic_forces_at_classical_thermal_displacements_percent_of_harmonic": 21, "four_phonon_percent_of_heat_carrying_phonons_scattering": 8, "tunnelling_percent_of_conductivity": 1}, "structure": {"cell": {"a": 11.784, "b": 3.25, "c": 5.609, "beta": 118.43}, "sites": [["Mg", "2a", 0, 0, 0], ["Zn", "2a", 0.2474, 0, 0.9094], ["Zn", "2a", 0.4985, 0, 0.495], ["Zn", "2a", 0.7481, 0, 0.4147], ["O", "2a", 0.0565, 0, 0.7219], ["O", "2a", 0.3064, 0, 0.3042], ["O", "2a", 0.5571, 0, 0.2204], ["O", "2a", 0.8096, 0, 0.8084]], "relaxed_in": "r²SCAN", "starting_structure": "a calculated one from the Materials Project"}, "ground_state": {"method": "r²SCAN", "program": "dft", "energy_above_hull_meV_per_atom": 25, "magnetic_order": "none"}, "notes_on_the_results": {"notes": ["The conductivity would be 9% higher without four-phonon scattering, and 1% lower in the relaxation-time approximation.", "Our own correction for the longest sound waves, which phono3py's mesh samples poorly, gives 11% of the conductivity.", "By the fitted force constants, the lowest optical mode at Γ is 102 cm⁻¹, moving the atoms mostly along b, with 83% of its kinetic energy on Zn (49% on Zn2 and 18% on Zn3) and 14% on O; and the lowest mode of the waves that double the cell, at the zone-boundary point q = (1, 0, 0), is 73 cm⁻¹, moving the atoms mostly along c, with 83% of its kinetic energy on Zn (42% on Zn1 and 41% on Zn3) and 16% on O.", "A separate calculation of its harmonic spectrum, by frozen waves, found no imaginary mode at its own wavevectors."]}, "run_times": {"this_property": ["Drawing of randomly displaced supercells: 1 s on 4 vCPUs (Intel Xeon).", "r²SCAN single point, 136 runs: from 5 s (24 atoms, 18 k-points) to 82 s (40 atoms, 15 k-points) on 4 vCPUs, summing to 53 min.", "r²SCAN single point, 46 runs: from 6 s to 34 s (both of those: 40 atoms, 18 k-points) on 16 vCPUs, summing to 7.9 min.", "r²SCAN DFPT permittivity and Born charges with their ground state (8 atoms, 160 k-points, further k-points of its own for the field's response): 32 s on 16 vCPUs (AMD EPYC).", "phono3py and FourPhonon, phonon Boltzmann transport with three-phonon scattering and randomly sampled four-phonon processes, after a fit of force constants to given forces (8 atoms, 1,350 three-phonon q-points): 6.6 min on 16 vCPUs (AMD EPYC).", "Together these used 7.6 vCPU-hours."]}}